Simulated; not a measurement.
{"formula": "Gd2MoO6", "space_group": "I-42m", "property": "phonon spectrum", "method": {"name": "harmonic phonons by finite displacements in r²SCAN", "program": "Our DFT code for the forces and phonopy 4.13 for the interpolation, with our own scripts for the force constants and sums", "known_error": "In our tests of r²SCAN, 11 of 136 crystals with a measured structure had an imaginary mode, and in 7 crystals whose lowest mode was at 20i to 73i cm⁻¹, VASP's lay within 9 cm⁻¹ of it."}, "notes": ["The force constants are from frozen waves at 4 distinct wavevectors, on a superlattice that is at least 8 Å across.", "The LO–TO splitting is from Born charges and ε∞ found by perturbation theory in our DFT code with PBEsol+U, on the crystal as relaxed in PBEsol+U, with a U of 4.38 eV on Mo, so the longitudinal modes and the highest frequency are less sure than the rest.", "The optical frequencies at Γ are without the shift of the longitudinal modes.", "The zone's boundary is listed only where a wave doubles the cell.", "The dispersion's lines are in the reciprocal axes of the conventional cell, and run from Γ up to the wave that doubles the primitive cell. A point with * is interpolated, which is least sure for the lowest branches, and can make a real mode imaginary. At ζ = 0 the longitudinal modes have their shift for that direction. On a superlattice under 10 Å across, a low mode with * can be off by half or more, as one was in our test of HfVGe.", "A negative frequency is an imaginary one.", "Wavevectors q are in the reciprocal axes of the conventional cell.", "The remaining notes are on the crystal's structure and ground state.", "In a wide-gap oxide of Ti, V, Nb, Ta, Mo or W, the gap in r²SCAN is typically 0 to 15% below the measured edge of absorption, by our tests.", "r²SCAN can choose the wrong magnetic order, or give one to a crystal that really has none."], "caution": "Some of these results are doubtful; see the notes after them.", "values": {"has_imaginary_modes": true, "most_imaginary_frequency_cm-1": -85, "most_imaginary_at": "q = (1/2, 1/2, 0)", "highest_frequency_cm-1": 979, "optical_frequencies_at_gamma_cm-1": [62, 62, 128, 128, 152, 152, 186, 193, 235, 249, 249, 311, 312, 326, 326, 364, 365, 428, 454, 454, 800, 800, 893, 959], "highest_longitudinal_frequency_at_gamma_cm-1": 974, "frequencies_at_zone_boundary_cm-1": {"q = (1/2, 1/2, 0)": [-85, 32, 41, 113, 116, 121, 145, 166, 183, 196, 202, 207, 215, 292, 304, 306, 319, 319, 357, 361, 363, 541, 552, 831, 831, 849, 956], "q = (0, 0, 1)": [19, 19, 60, 60, 116, 119, 130, 130, 149, 149, 222, 246, 248, 248, 316, 327, 327, 333, 354, 364, 454, 454, 503, 800, 800, 959, 979], "q = (1/2, 0, 1/2)": [70, 76, 89, 101, 111, 129, 152, 156, 173, 186, 191, 212, 281, 301, 305, 321, 330, 352, 361, 398, 398, 482, 482, 819, 856, 890, 951]}, "dispersion_cm-1": {"(ζ, 0, 0)": {"ζ = 0": [0, 0, 0, 62, 70, 128, 129, 152, 161, 186, 193, 235, 249, 249, 311, 312, 326, 364, 365, 428, 442, 454, 454, 800, 892, 893, 959], "ζ = 1/6*": [-18, 45, 65, 72, 92, 132, 138, 147, 165, 189, 189, 211, 254, 270, 313, 313, 336, 354, 359, 414, 447, 456, 462, 803, 883, 893, 957], "ζ = 1/2*": [66, 81, 86, 101, 111, 136, 139, 164, 178, 178, 193, 212, 286, 294, 305, 323, 330, 356, 357, 397, 399, 480, 484, 819, 856, 890, 951], "ζ = 1": [19, 19, 60, 60, 116, 119, 130, 130, 149, 149, 222, 246, 248, 248, 316, 327, 327, 333, 354, 364, 454, 454, 503, 800, 800, 959, 979]}, "(ζ, ζ, 0)": {"ζ = 0": [0, 0, 0, 62, 70, 128, 129, 152, 161, 186, 193, 235, 249, 249, 311, 312, 326, 364, 365, 428, 442, 454, 454, 800, 892, 893, 959], "ζ = 1/4*": [31, 62, 96, 100, 118, 124, 139, 154, 156, 180, 186, 214, 258, 287, 299, 323, 343, 344, 351, 379, 397, 501, 508, 817, 846, 888, 957], "ζ = 1/2": [-85, 32, 41, 113, 116, 121, 145, 166, 183, 196, 202, 207, 215, 292, 304, 306, 319, 319, 357, 361, 363, 541, 552, 831, 831, 849, 956]}, "(0, 0, ζ)": {"ζ = 0": [0, 0, 0, 62, 62, 128, 128, 152, 152, 193, 224, 235, 249, 249, 312, 315, 326, 326, 364, 365, 454, 454, 498, 800, 800, 959, 974], "ζ = 1/2*": [14, 14, 61, 61, 61, 129, 129, 151, 151, 165, 228, 238, 248, 248, 316, 322, 326, 326, 361, 364, 454, 454, 500, 800, 800, 959, 977], "ζ = 1": [19, 19, 60, 60, 116, 119, 130, 130, 149, 149, 222, 246, 248, 248, 316, 327, 327, 333, 354, 364, 454, 454, 503, 800, 800, 959, 979]}}, "density_of_states": {"bin_width_cm-1": 50, "percent_of_modes": [3, 11, 12, 14, 5, 7, 14, 9, 3, 4, 3, 0, 0, 0, 0, 0, 6, 5, 1, 4], "percent_imaginary": 0.6}, "mean_frequency_cm-1": null, "zero_point_energy_meV_per_atom": null, "vibrational_entropy_J_per_K_mol_atoms": null, "isochoric_heat_capacity_J_per_K_mol_atoms": null}, "structure": {"cell": {"a": 4.127, "c": 15.593}, "sites": [["Gd", "4e", 0, 0, 0.317], ["Mo", "2a", 0, 0, 0], ["O", "4d", 0, 0.5, 0.25], ["O", "8i", 0.2393, 0.2393, 0.0692]], "relaxed_in": "r²SCAN", "starting_structure": "a calculated one from the Alexandria database"}, "ground_state": {"method": "r²SCAN", "program": "our DFT code", "energy_above_hull_meV_per_atom": 77, "magnetic_order": "antiferromagnetic"}, "notes_on_the_results": {"notes": ["There are imaginary modes at 1 of the 4 wavevectors that were calculated. The lowest calculated mode is 85i cm⁻¹ at q = (1/2, 1/2, 0). It has 100% of its kinetic energy on O, and moves the atoms mostly perpendicular to c. O moves furthest. So the crystal would distort at 0 K, unless zero-point motion prevents it. Heat can make such a structure stable, which harmonic phonons can't show.", "The sums over the modes don't count as values, since they need every mode to be real. With every imaginary mode, which is 0.6% of all, taken as a real one of the same size, the sums over the zone give a mean frequency of 336 cm⁻¹, a zero-point energy of 62.4 meV per atom, and at 298 K an entropy of 23.9 and a heat capacity of 19.6 J/(K·mol of atoms). The lowest gap in the spectrum runs from 552 to 800 cm⁻¹.", "The forces are those of its calculated antiferromagnetic order at 0 K.", "The remaining notes are on the crystal's structure and ground state.", "The crystal lies 77 meV per atom above another structure of this formula, one from the Materials Project in space group C2/c."]}, "run_times": {"this_property": ["Our DFT code, r²SCAN single point, 11 runs (9 atoms, 72 k-points, spin-polarised): 20 to 28 s each on 4 vCPUs (AMD EPYC), summing to 4.7 min.", "Our DFT code, r²SCAN single point, 27 runs (18 atoms, 36 k-points, spin-polarised): 15 to 21 s each on 16 vCPUs (AMD EPYC), summing to 7.9 min.", "Our DFT code, PBEsol+U single point, 2 runs (9 atoms, spin-polarised): 11 s (64 k-points) and 31 s (400 k-points) on 4 vCPUs (AMD EPYC).", "Our DFT code, PBEsol+U relaxation (9 atoms, 64 k-points, spin-polarised, 6 steps): 20 s on 4 vCPUs (AMD EPYC).", "Our DFT code, PBEsol+U single point with band energies, 2 runs (9 atoms, 400 k-points, spin-polarised): 35 s (bands at 40 k-points) and 45 s (bands at 87 k-points) on 4 vCPUs (AMD EPYC).", "Our DFT code, PBEsol+U DFPT permittivity and Born charges with their ground state (9 atoms, 64 k-points, further k-points of its own for the field's response, spin-polarised): 24 s on 16 vCPUs (AMD EPYC).", "phonopy, phonon spectrum and thermal properties from given force constants (9 atoms): 4 s on 4 vCPUs (AMD EPYC).", "phonopy, phonon density of states from given force constants (9 atoms): 3 s on 4 vCPUs (AMD EPYC).", "phonopy, phonon dispersion from given force constants (9 atoms): 2 s on 4 vCPUs (AMD EPYC).", "Together these used 2.7 vCPU-hours."]}}